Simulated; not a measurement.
{"formula": "NbGe2", "space_group": "P6_222", "property": "vacancy", "of": {"defect": "Nb vacancy", "charge": 0}, "method": {"name": "r²SCAN supercell, relaxed in a fixed cell", "program": "dft", "known_error": "In 25 pure metals the vacancy's energy was 0.3 eV from the measured one on average and up to 1.1 eV off; no alloy or metallic compound was checked, and of magnetic compounds only two oxides, whose O vacancies were 0.3 and 0.9 eV too high."}, "notes": ["It is in a supercell of 72 atoms that repeats every 10.0 Å.", "In the compound the chemical potential of Nb is at most its element's, and wherever it is lower, the vacancy costs less by as much."], "structure": {"cell": {"a": 4.981, "c": 6.773}, "sites": [["Nb", "3c", 0.5, 0, 0], ["Ge", "6i", 0.1633, 0.3266, 0]], "relaxed_in": "r²SCAN", "starting_structure": "a calculated one from the Materials Project"}, "values": {"formation_energy_with_its_atom_put_in_its_element_eV": 2.81, "the_same_with_no_atom_moved_eV": 3.15, "element_as": "bcc Nb (space group Im-3m)", "change_of_net_moment_muB": 0.0}, "ground_state": {"method": "r²SCAN", "program": "dft", "energy_above_hull_meV_per_atom": 0, "magnetic_order": "none"}, "notes_on_the_results": {"notes": ["Relaxing moves the nearest atoms: 10 Ge by 0.07 Å inwards on average.", "A learned potential (PET-OMat) gave DFT its first guess, and found no other low minimum by pushing the atoms around this vacancy."]}, "run_times": {"this_property": ["The learned potential PET-OMat, relaxations of a supercell with a vacancy (71 atoms, 1 defect position): 28 s on 16 vCPUs (AMD EPYC).", "r²SCAN relaxation in a fixed cell, 2 runs (18 k-points): 7.7 min (72 atoms, 3 steps) and 12 min (71 atoms, 4 steps) on 16 vCPUs (Intel Xeon).", "r²SCAN single point, 4 runs (71 atoms): from 2.6 min (18 k-points) to 23 min (180 k-points) on 16 vCPUs, summing to 39 min.", "r²SCAN single point, 2 runs (9 atoms): 6 s (144 k-points) and 22 s (1,440 k-points) on 4 vCPUs (AMD EPYC).", "Together these used 16 vCPU-hours.", "Its runs, timed or not, include those on the perfect crystal, but not any shared ones behind its element's energy."]}}